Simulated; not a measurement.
{"formula": "KSrSb", "space_group": "P4/nmm", "property": "relaxed structure and formation energy", "method": {"name": "r²SCAN+rVV10", "program": "dft"}, "notes": ["A learned potential took the relaxation's first steps, and DFT finished it. No distortion of lower symmetry was looked for, except any that an order of spins or orbitals brings, so the crystal may be unstable against one.", "The values with spin–orbit coupling rest on a further run, with no atom moved. All the others leave it out.", "The hull is built from a list of measured and predicted phases of these elements, in the same method. Most of those were relaxed by a learned potential and then loosely by DFT, which in a few left the potential's cell as it was.", "The formation energy is relative to bcc K, fcc Sr (ferromagnetic in r²SCAN+rVV10, unlike the real metal; the moments lower that metal by about 8 meV per Sr atom) and rhombohedral Sb.", "The gap in r²SCAN+rVV10 is typically 20 to 30% too narrow, by our tests.", "With spin–orbit coupling a gap in r²SCAN+rVV10 is usually too narrow, so it needn't be nearer the real one than the gap without."], "values": {"formation_energy_eV_per_atom": -0.924, "energy_above_hull_meV_per_atom": 65, "cohesive_energy_eV_per_atom": 2.81, "band_gap_eV": 1.71, "gap_is_direct": false, "least_direct_gap_eV": 1.73, "density_g_per_cm3": 3.18, "volume_Å3_per_atom": 43.25, "magnetic_order": "none", "formation_energy_with_spin_orbit_eV_per_atom": -0.925, "band_gap_with_spin_orbit_eV": 1.59, "least_direct_gap_with_spin_orbit_eV": 1.61, "dimensions_of_bonding": 3, "is_polar": false, "nearest_neighbours_Å": {"Sr–Sb": 3.3, "K–Sb": 3.46}, "neighbours": {"K": "5 Sb (1 at 3.46 and 4 at 4.17 Å), 4 Sr at 4.19 Å and 4 K at 4.46 Å [1 more Sb at 4.90 Å]", "Sr": "4 Sb at 3.30 Å, 4 Sr at 3.94 Å and 4 K at 4.19 Å", "Sb": "4 Sr at 3.30 Å and 5 K (1 at 3.46 and 4 at 4.17 Å) [1 more K at 4.90 Å]"}, "lowest_mixture_of_other_formulas": [{"formula": "Sr3Sb2", "space_group": "Pnma", "share_of_atoms": 0.556, "formation_energy_eV_per_atom": -1.257, "structure_is_by_analogy": true}, {"formula": "K3Sb", "space_group": "P6_3/mmc", "share_of_atoms": 0.444, "formation_energy_eV_per_atom": -0.551, "structure_is_from": "the Materials Project"}], "energy_above_that_mixture_meV_per_atom": 19}, "structure": {"origin_choice": 2, "cell": {"a": 5.572, "c": 8.358}, "sites": [["K", "2c", 0.25, 0.25, 0.3751], ["Sr", "2a", 0.75, 0.25, 0], ["Sb", "2c", 0.25, 0.25, 0.7891]], "relaxed_in": "r²SCAN+rVV10", "before_relaxation": {"source": "a calculated one from the Open Quantum Materials Database", "space_group": "P4/nmm", "origin_choice": 2, "cell": {"a": 5.598, "c": 8.489}, "sites": [["K", "2c", 0.25, 0.25, 0.3766], ["Sr", "2a", 0.75, 0.25, 0], ["Sb", "2c", 0.25, 0.25, 0.7889]]}}, "notes_on_the_results": {"notes": ["The crystal lies 65 meV per atom above another structure of this formula, one from our own calculations in space group P6_3/mmc. That structure has a formation energy of −0.989 eV per atom and 34.3 Å³ per atom, and is listed with 6 atoms in its primitive cell. On its own mesh of k-points, that structure's gap is 1.0 eV in r²SCAN+rVV10 (a full calculation, which looks between those k-points, may find it up to 1 eV narrower, or closed).", "The relaxed crystal is itself among the listed phases, one built by analogy with a form of KMgSb.", "No moments survive from a start with parallel spins.", "The band gap is indirect, from Z to Γ. The least direct gap lies at Γ."], "on_the_method": {"known_error": "On compounds with a large volume per atom in our tests, it missed measured formation enthalpies by 0.06 eV per atom and volumes by 1.7% on average. Its competing phases and elements may have used any of our builds. Put on one zero, their energies agreed within 0.13 meV per atom in nine of ten, but about one magnetic run in fifty ended in another state."}}, "run_times": {"relaxation_and_ground_state": ["The learned potential PET-MAD, first guess at the structure, which DFT may not use (6 atoms): 18 s on 4 vCPUs (Intel Xeon).", "r²SCAN+rVV10 single point, 2 runs (6 atoms, 36 k-points): 4 s and 12 s (spin-polarised) on 4 vCPUs (Intel Xeon).", "r²SCAN+rVV10 relaxation, 2 runs (6 atoms): 10 s (150 k-points, 3 steps) and 12 s (36 k-points, 5 steps) on 4 vCPUs (Intel Xeon).", "r²SCAN+rVV10 single point with band energies, 2 runs (6 atoms, 36 k-points): 10 s (bands at 15 k-points) and 20 s (bands at 44 k-points) on 4 vCPUs (Intel Xeon).", "r²SCAN+rVV10+SOC single point with band energies (6 atoms, 36 k-points, bands at 10 k-points): 11 s on 4 vCPUs (Intel Xeon).", "r²SCAN+rVV10+SOC single point with band energies (6 atoms, 36 k-points, with a search for the band edges over many further k-points): 7 s on 16 vCPUs (Intel Xeon).", "Together these used 8.3 vCPU-minutes."]}}